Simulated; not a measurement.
{"formula": "SrBeAs2", "space_group": "Fmm2", "property": "orbital make-up of the electronic states", "method": {"name": "r²SCAN, with Löwdin's projections of the states", "program": "our DFT code", "known_error": "In our tests on 61 crystals, our DFT code and VASP agreed within 0.05 eV on a centre and 1 point on a share nine times in ten, but another choice of orbitals often changes a share by 10 to 60% of itself, and typically moves a centre by 0.1 eV, or by 0.3 for an early metal's d and 0.7 for a metal's p."}, "notes": ["Our DFT code projects the states on free atoms' orbitals, made orthogonal by Löwdin's method, and our own script averages over energy, so counts and shares are approximate.", "A shell's centre is the mean energy of the middle 80% of its filled states, over all its element's atoms, and its marks are the means around their 10% and 90% points. Its count includes its share of the bonds, so a formally empty shell has one too.", "Energies are from the Fermi level, and states are counted down to −17 eV. A shell may have gaps between its marks, so its centre is a mean and needn't be a level. Weight in a distant band can pull a mark far out, and the centre too.", "Densities of states are of both spins, and are converged to about 5%, except beside narrow peaks and in dips. Those at the Fermi level are averaged over about 0.1 eV, so beside a steep edge they take in its tail.", "The rest of the states lies in shells that aren't named, such as most elements' outer s, or in no orbital, as between the atoms. Most metals' empty p shells aren't projected on, so their neighbours' counts and shares take in part of that weight.", "The empty d shell of Sr is projected on for the shares, and not for the counts.", "The d shell of Sr is wide enough to take in part of the neighbours' states, so its weight at the Fermi level can be too high."], "caution": "The crystal's structure or ground state is in some doubt; see the notes after the results.", "values": {"filled_shells": {"As 4s": {"electrons_per_atom": 1.6, "centre_eV": -11.03, "lower_mark_eV": -12.9, "upper_mark_eV": -5.7}, "As 4p": {"electrons_per_atom": 3.9, "centre_eV": -3.24, "lower_mark_eV": -6.1, "upper_mark_eV": -1.3}}, "states_at_the_fermi_level_per_eV_per_atom": 0.008, "mean_states_per_eV_per_atom_in_ranges_from_the_fermi_level": {"−1.5 to 0 eV": 0.21, "−0.3 to 0 eV": 0.068, "0 to 0.3 eV": 0.018, "0 to 1.5 eV": 0.13}, "shares_at_the_fermi_level_percent": {"As 4p": 62, "Sr 4d": 30, "As 4s": 5, "the rest": 3}, "states_at_the_fermi_level_per_eV_per_atom_of_its_element": {"Sr 4d": 0.01, "As 4s": 0.001, "As 4p": 0.01}}, "structure": {"cell": {"a": 5.602, "b": 21.793, "c": 5.518}, "sites": [["Sr", "8c", 0, 0.1139, 0], ["Be", "8b", 0.25, 0.25, 0.2497], ["As", "8c", 0, 0.19, 0.4997], ["As", "8d", 0.2203, 0, 0.2719]], "relaxed_in": "r²SCAN", "starting_structure": "a calculated one from the Alexandria database"}, "ground_state": {"method": "r²SCAN", "program": "our DFT code", "energy_above_hull_meV_per_atom": 5, "magnetic_order": "none"}, "notes_on_the_results": {"notes": ["Within 1.5 eV of the Fermi level the density of states, per eV and atom and averaged over about 0.1 eV, is highest (0.61) at the lower end of that range. Unaveraged, it is under 0.002, as in a gap or a very light band, from about −0.13 to +0.13 eV.", "The remaining notes are on the crystal's structure and ground state.", "The ground state's bands, in r²SCAN, touch or overlap only slightly, and that functional can close a real gap."]}, "run_times": {"this_property": ["Our DFT code, r²SCAN single point with density of states, 2 runs (8 atoms, 8×8×8 k-mesh, 17×17×17 k-mesh for the density of states): 1.7 to 1.9 min each on 16 vCPUs (Intel Xeon).", "Of these, the runs added for the analysis of the shells (methods run: r²SCAN) used 31 vCPU-minutes.", "Of these, the runs added for the analysis of the Fermi level (methods run: r²SCAN) used 27 vCPU-minutes.", "A calculation may also rest on runs that weren't added for it."]}}